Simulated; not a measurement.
{"series": "Exchange of NEtMe in M(NEtMe)3 with H2S, in the gas", "what_changes": "the central atom, M", "about": "These values are gathered from the members' own records, and the series may have further members that aren't given here. A pair of members is compared in the methods that have both. The methods disagree on it if two put it in opposite orders, each by more than any stated margin, and it's otherwise too close to tell if one is within that margin. Signs are counted likewise. A percentage is null where the mean size is within the margin. Agreement between methods doesn't show that they're right.", "quantities": [{"quantity": "the reaction's enthalpy at 298 K, in kJ/mol", "methods_and_checks": ["Single points, in Gaussian bases, on PBE0-D3(BJ) structures, with shared vibrational and spin–orbit terms. CCSD(T) is in a triple-zeta basis, with MP2's correction to quadruple zeta. A member may never have been made. The check that follows covers only the members that are marked as within it. On 30 measured exchange enthalpies (nearly all the mean, per ligand, of replacing all of a centre's halides, methyls or hydrides with HF or water), ωB97M-V is off by a mean of 5 kJ/mol (11%), and passes the marks that were set beforehand."], "members": [{"member": "B(NEtMe)3", "ωB97M-V": 22.4, "PBE0-D3(BJ)": 14.3, "r²SCAN-D4": 17.1, "ωB97M(2)": 19.6, "CCSD(T)": 20.1}, {"member": "Al(NEtMe)3", "ωB97M-V": -30.3, "PBE0-D3(BJ)": -37.5, "r²SCAN-D4": -34.0, "ωB97M(2)": -32.4, "CCSD(T)": -30.3}, {"member": "Ga(NEtMe)3", "ωB97M-V": -59.6, "PBE0-D3(BJ)": -66.6, "r²SCAN-D4": -63.7, "ωB97M(2)": -60.7, "CCSD(T)": -58.1}, {"member": "In(NEtMe)3", "ωB97M-V": -82.7, "PBE0-D3(BJ)": -89.8, "r²SCAN-D4": -84.4, "ωB97M(2)": -83.6, "CCSD(T)": -81.8}], "agreement": {"margin": 4.0, "all methods": {"on_each_member's_sign": {"agree": 4, "disagree": 0}, "on_each_pair's_order": {"agree": 6, "disagree": 0}}, "PBE0-D3(BJ) against ωB97M-V": {"on_each_member's_sign": {"agree": 4, "disagree": 0}, "on_each_pair's_order": {"agree": 6, "disagree": 0}, "mean_difference": -7.35, "mean_absolute_difference_as_percent_of_the_mean_size": 15.1, "mean_absolute_difference_in_changes_between_members_as_percent_of_their_mean_size": 1.0}, "r²SCAN-D4 against ωB97M-V": {"on_each_member's_sign": {"agree": 4, "disagree": 0}, "on_each_pair's_order": {"agree": 6, "disagree": 0}, "mean_difference": -3.7, "mean_absolute_difference_as_percent_of_the_mean_size": 7.6, "mean_absolute_difference_in_changes_between_members_as_percent_of_their_mean_size": 3.3}, "ωB97M(2) against ωB97M-V": {"on_each_member's_sign": {"agree": 4, "disagree": 0}, "on_each_pair's_order": {"agree": 6, "disagree": 0}, "mean_difference": -1.72, "mean_absolute_difference_as_percent_of_the_mean_size": 3.5, "mean_absolute_difference_in_changes_between_members_as_percent_of_their_mean_size": 1.9}, "CCSD(T) against ωB97M-V": {"on_each_member's_sign": {"agree": 4, "disagree": 0}, "on_each_pair's_order": {"agree": 6, "disagree": 0}, "mean_difference": 0.025, "mean_absolute_difference_as_percent_of_the_mean_size": 2.4, "mean_absolute_difference_in_changes_between_members_as_percent_of_their_mean_size": 3.6}}}, {"quantity": "the saddle point's enthalpy over the separate reactants at 298 K, in kJ/mol", "methods_and_checks": ["Single points, in Gaussian bases, on PBE0-D3(BJ) structures, with shared vibrational and spin–orbit terms. CCSD(T) is in a triple-zeta basis, with MP2's correction to quadruple zeta. A member may never have been made. The check that follows covers only the members that are marked as within it. A check on 9 measured activation energies (of β-hydride elimination from alkyls of B, Al and Ga, and of the decay of SiH4, Si2H6 and GeH4) missed its marks, as only 5 gave a saddle in PBE0. With ωB97M-V added for such saddles, 9 of the same cases give one, and ωB97M-V is off by a mean of 10 kJ/mol (6.3%), and most on Si2H6, whose saddle lies under its products. Its changes between like molecules are 83% off, and too few are clear for a verdict. Any complex of the two reactants isn't calculated here. Where a Lewis acid meets a base such as NH3 or H2O, the barrier from their complex can be higher by 100 kJ/mol or more."], "members": [{"member": "B(NEtMe)3", "ωB97M-V": 71.1, "PBE0-D3(BJ)": 66.8, "r²SCAN-D4": 68.0, "ωB97M(2)": 73.0, "CCSD(T)": 72.6}, {"member": "Al(NEtMe)3", "note": "The saddle lies below the separate reactants, which first bind to each other.", "ωB97M-V": -12.8, "PBE0-D3(BJ)": -27.2, "r²SCAN-D4": -27.4, "ωB97M(2)": -10.2, "CCSD(T)": -9.9}, {"member": "Ga(NEtMe)3", "note": "The saddle lies below the separate reactants, which first bind to each other.", "ωB97M-V": -5.0, "PBE0-D3(BJ)": -19.0, "r²SCAN-D4": -21.9, "ωB97M(2)": -4.3, "CCSD(T)": -4.7}, {"member": "In(NEtMe)3", "note": "PBE0-D3(BJ) gave no saddle here that could be followed down to both sides, so for this barrier the structures and vibrations of the saddle and the reactants are ωB97M-V's. The saddle lies below the separate reactants, which first bind to each other.", "ωB97M-V": -30.9, "PBE0-D3(BJ)": -43.4, "r²SCAN-D4": -46.5, "ωB97M(2)": -31.0, "CCSD(T)": -32.3}], "agreement": {"margin": 4.0, "all methods": {"on_each_member's_sign": {"agree": 4, "disagree": 0}, "on_each_pair's_order": {"agree": 6, "disagree": 0}}, "PBE0-D3(BJ) against ωB97M-V": {"on_each_member's_sign": {"agree": 4, "disagree": 0}, "on_each_pair's_order": {"agree": 6, "disagree": 0}, "mean_difference": -11.3, "mean_absolute_difference_as_percent_of_the_mean_size": 37.7, "mean_absolute_difference_in_changes_between_members_as_percent_of_their_mean_size": 10.1}, "r²SCAN-D4 against ωB97M-V": {"on_each_member's_sign": {"agree": 4, "disagree": 0}, "on_each_pair's_order": {"agree": 6, "disagree": 0}, "mean_difference": -12.5, "mean_absolute_difference_as_percent_of_the_mean_size": 41.9, "mean_absolute_difference_in_changes_between_members_as_percent_of_their_mean_size": 13.5}, "ωB97M(2) against ωB97M-V": {"on_each_member's_sign": {"agree": 4, "disagree": 0}, "on_each_pair's_order": {"agree": 6, "disagree": 0}, "mean_difference": 1.28, "mean_absolute_difference_as_percent_of_the_mean_size": 4.4, "mean_absolute_difference_in_changes_between_members_as_percent_of_their_mean_size": 3.0}, "CCSD(T) against ωB97M-V": {"on_each_member's_sign": {"agree": 4, "disagree": 0}, "on_each_pair's_order": {"agree": 6, "disagree": 0}, "mean_difference": 0.825, "mean_absolute_difference_as_percent_of_the_mean_size": 5.1, "mean_absolute_difference_in_changes_between_members_as_percent_of_their_mean_size": 4.5}}}]}